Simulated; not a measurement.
{"formula": "C16H17ClO6", "space_group": "C2", "property": "spin–orbit splittings at the band edges", "method": {"name": "r²SCAN with spin–orbit coupling", "program": "dft", "known_error": "In our tests on 11 semiconductors with no atom heavier than tellurium, r²SCAN's split-off energies were typically 5% under the measured ones (in Carrier and Wei, arXiv:cond-mat/0403409), while its gaps are usually too narrow, and its spin splittings have had only one test against measurement (Sakano et al., arXiv:1205.3005)."}, "notes": ["The bands, and so the gap, were made self-consistent with spin–orbit coupling, with no atom moved.", "Coordinates of k are in the reciprocal axes of the conventional cell.", "The remaining notes are on the crystal's structure and ground state.", "In a crystal of molecules, the gap in r²SCAN+rVV10 was typically 35 to 45% narrower than by G₀W₀ in our tests."], "values": {"r²SCAN_gap_without_the_coupling_eV": 4.07, "r²SCAN_gap_with_the_coupling_eV": 4.07, "valence_top_at": "near k = (0.33, 0, 0)", "conduction_bottom_at": "Γ", "valence_spin_splitting_meV": 0, "conduction_spin_splitting_meV": 0, "conduction_spin_splitting_coefficient_α_eV_Å": "under 0.05"}, "structure": {"cell": {"a": 24.574, "b": 5.227, "c": 13.004, "beta": 116.92}, "sites": [["C", "4c", 0.0128, 0, 0.2172], ["C", "4c", 0.0445, 0.1509, 0.3288], ["C", "4c", 0.0701, 0.1157, 0.9613], ["C", "4c", 0.0555, 0.832, 0.1955], ["C", "4c", 0.0968, 0.3226, 0.049], ["C", "4c", 0.0827, 0.9635, 0.4258], ["C", "4c", 0.1082, 0.0907, 0.544], ["C", "4c", 0.1093, 0.7579, 0.2788], ["C", "4c", 0.1265, 0.7644, 0.6842], ["C", "4c", 0.1324, 0.8419, 0.4006], ["C", "4c", 0.1518, 0.3929, 0.8146], ["C", "4c", 0.1707, 0.5688, 0.7563], ["C", "4c", 0.1915, 0.2027, 0.8813], ["C", "4c", 0.2291, 0.5514, 0.7638], ["C", "4c", 0.2315, 0.8607, 0.1695], ["C", "4c", 0.25, 0.1878, 0.8898], ["H", "4c", -0.0138, 0.445, 0.624], ["H", "4c", 0.0239, 0.8857, 0.7805], ["H", "4c", 0.0048, 0.8182, 0.4079], ["H", "4c", 0.0402, 0.7646, 0.1078], ["H", "4c", 0.0687, 0.343, 0.0939], ["H", "4c", 0.0712, 0.1433, 0.5643], ["H", "4c", 0.0751, 0.2926, 0.3201], ["H", "4c", 0.0961, 0.5051, 1.0077], ["H", "4c", 0.1056, 0.4057, 0.8045], ["H", "4c", 0.1359, 0.2577, 0.5497], ["H", "4c", 0.1431, 0.271, 0.1106], ["H", "4c", 0.139, 0.6319, 0.2605], ["H", "4c", 0.154, 0.6853, 0.461], ["H", "4c", 0.177, 0.0644, 0.926], ["H", "4c", 0.1858, 0.8487, 0.1618], ["H", "4c", 0.219, 0.5402, 0.0573], ["H", "4c", 0.2432, 0.6868, 0.7175], ["O", "4c", -0.0003, 0.2713, 0.3513], ["O", "4c", 0.0154, 0.1843, 0.8755], ["O", "4c", 0.0457, 0.7534, 0.4267], ["O", "4c", 0.0757, 0.788, 0.6772], ["O", "4c", 0.0933, 0.9091, 0.9648], ["O", "4c", 0.1487, 0.9115, 0.6274], ["Cl", "4c", 0.1949, 0.0692, 0.4329]], "relaxed_in": "r²SCAN+rVV10", "starting_structure": "a measured one from the Crystallography Open Database"}, "ground_state": {"method": "r²SCAN+rVV10", "program": "dft", "energy_above_hull_meV_per_atom": 221, "magnetic_order": "none"}, "notes_on_the_results": {"notes": ["Without the coupling, neither edge is a threefold level that lies clear of the other bands, so no split-off energy is given.", "Spins at the valence edge: the band's two branches lie within 1 meV of each other. The edge lies 0.096 Å⁻¹ from Γ, where time reversal makes them meet, and 1.6 meV higher than the band there. That is more than the splitting, so the edge has been moved by something else, and no linear coefficient describes it.", "Spins at the conduction edge: the band's two branches lie within 1 meV of each other. Near Γ they have no splitting that is linear in k, or one with a coefficient under 0.05 eV Å.", "The remaining notes are on the crystal's structure and ground state.", "Its volume ends 7% smaller than in the measured structure from which it began. The calculation leaves out thermal and zero-point expansion."]}, "run_times": {"this_property": ["r²SCAN single point, 2 runs (80 atoms): 19 s (20 k-points) and 52 s (60 k-points) on 16 vCPUs (Intel Xeon).", "r²SCAN single point with band energies, 2 runs (80 atoms, 20 k-points): 26 s (bands at 6 k-points) and 36 s (bands at 44 k-points) on 16 vCPUs.", "r²SCAN+SOC single point with band energies (80 atoms, 20 k-points, with a search for the band edges over many further k-points): 4.4 min on 16 vCPUs (Intel Xeon).", "Together these used 1.8 vCPU-hours."]}}